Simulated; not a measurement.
{"formula": "C8H16Mn3N6O16", "space_group": "P-1", "property": "refractive index and optical absorption", "method": {"name": "r²SCAN+U+rVV10 by independent particles, moved to HSE06's gap, without excitons, local fields, phonons or spin–orbit coupling", "program": "dft", "known_error": "We have no test on magnets, and in our tests on 54 other crystals with direct gaps over 1.2 eV, it missed the refractive index measured below the gap by 3% on average."}, "notes": ["In a magnet one shift for all transitions is crude, and those within an ion's own shell, which colour many such crystals, are missing. Local fields would lower the index and the absorption most for light polarised perpendicular to its chains.", "The onsets share the error of HSE06's gap. In our tests on eight chalcogenides of divalent manganese, HSE06 missed the measured gap by 0.3 eV on average, and was about 1 eV too narrow in the one oxide.", "Coordinates of k are in the reciprocal axes of the conventional cell.", "The remaining notes are on the crystal's structure and ground state.", "In our tests on oxides of divalent Mn or Ni, the gap in r²SCAN with a U was mostly too narrow, by up to 1.8 eV.", "r²SCAN+U+rVV10 can choose the wrong magnetic order, or give one to a crystal that really has none."], "caution": "The crystal's structure or ground state is in some doubt; see the notes after the results.", "values": {"refractive_index_at_long_wavelengths": 1.65, "electronic_permittivity": 2.72, "refractive_index_at_589_nm": 1.67, "refractive_index_at_589_nm_by_polarisation": {"at 22° from b": 1.47, "at 29° from c": 1.76, "at 34° from a": 1.77}, "birefringence_at_long_wavelengths": 0.28, "birefringence_at_589_nm": 0.299, "abbe_number": 35, "onset_of_direct_absorption_at_1_per_μm_eV": 5.33, "onset_above_band_gap_eV": 1.63, "onset_of_direct_absorption_at_10_per_μm_eV": 5.52, "direct_absorption_at_589_nm_per_μm": 0, "efficiency_of_an_ideal_solar_cell_0.5_μm_thick_by_direct_absorption_percent": 0.1}, "structure": {"cell": {"a": 7.115, "b": 7.213, "c": 9.628, "alpha": 80.69, "beta": 88.3, "gamma": 76.74}, "sites": [["Mn", "1a", 0, 0, 0], ["Mn", "2i", 0.2793, 0.64, 0.4083], ["C", "2i", 0.3151, 0.481, 0.7331], ["C", "2i", 0.3644, 0.9017, 0.8253], ["C", "2i", 0.4192, 0.8053, 0.9713], ["C", "2i", 0.4483, 0.3571, 0.8439], ["O", "2i", 0.0275, 0.2639, 0.5932], ["O", "2i", 0.0475, 0.2717, 0.0315], ["O", "2i", 0.1507, 0.5673, 0.7626], ["O", "2i", 0.1957, 0.0068, 0.8103], ["O", "2i", 0.2076, 0.3805, 0.3476], ["O", "2i", 0.3209, 0.9065, 0.4656], ["O", "2i", 0.3878, 0.4887, 0.6099], ["O", "2i", 0.4835, 0.8734, 0.727], ["N", "2i", 0.2882, 0.8323, 0.0735], ["N", "2i", 0.3724, 0.7281, 0.1916], ["N", "2i", 0.4129, 0.3129, 0.9813], ["H", "2i", 0.0339, 0.6496, 0.9062], ["H", "2i", 0.0978, 0.1581, 0.6636], ["H", "2i", 0.1065, 0.2709, 0.5087], ["H", "2i", 0.0808, 0.4058, 0.3014], ["H", "2i", 0.176, 0.3027, 0.0247], ["H", "2i", 0.3034, 0.2962, 0.2963], ["H", "2i", 0.3737, 0.8983, 0.56], ["H", "2i", 0.3986, 0.9716, 0.3979]], "relaxed_in": "r²SCAN+U+rVV10 (U = 1.7 eV on Mn)", "starting_structure": "a measured one from the Crystallography Open Database"}, "ground_state": {"method": "r²SCAN+U+rVV10", "program": "dft", "energy_above_hull_meV_per_atom": 115, "magnetic_order": "ferrimagnetic", "kind_of_order_is_decided_in_this_method": false}, "notes_on_the_results": {"notes": ["Every transition is moved up by 1.21 eV, which makes the least direct gap 3.78 eV, as in HSE06. The band gap in HSE06 is 3.70 eV, and without phonons nothing is absorbed between the two.", "The transition across r²SCAN+U+rVV10's least direct gap, at a point near k = (0.14, 0.53, 0.3), is forbidden or nearly so: its Kane energy 2|p|²/m is under 0.01 eV. The first transition at that point whose mean Kane energy is 1 eV or more lies 1.85 eV higher.", "Direct absorption that is under 1 per μm, but can still matter in a thick piece, begins at the least direct gap of 3.78 eV.", "Some polarisation reaches 1 per μm at 3.92 eV, and each has done so by 5.39 eV. But they don't all reach it at once until 5.80 eV.", "Up to 11 eV, the mean ε₂, smoothed, has peaks of 3.3 at 5.8 eV, 2.1 at 7.0 eV and 2.3 at 10.8 eV.", "The remaining notes are on the crystal's structure and ground state.", "The magnetic order is undecided, since the lowest states are too close to rank with confidence.", "The gap depends on the order: in r²SCAN+U+rVV10 and on the same k-points, another state, with opposed spins and no net moment, has a gap that is 0.09 eV wider."]}, "run_times": {"this_property": ["HSE06 single point with band energies (49 atoms, 18 k-points, bands at 7 k-points, spin-polarised): 4.1 min on 16 vCPUs (AMD EPYC).", "r²SCAN+U+rVV10 single point with independent-particle optics, 2 runs (49 atoms, 90 k-points, spin-polarised): 5.1 min (1 k-point for the optics, 84 empty bands) and 39 min (132 empty bands) on 16 vCPUs (AMD EPYC).", "Together these used 13 vCPU-hours."]}}